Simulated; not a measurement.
{"fragment": "CH3NCO", "formula": "C2H3NO", "face": "Ru(10-11)", "about": "Part of a network of reactions for the thermal atomic layer deposition of Ru on itself. The slab was cut from the crystal at rev-vdW-DF2's lattice (a = 2.711, c = 4.276 Å), and is 6.5 Å thick, with its lowest 50% of atoms held. In rev-vdW-DF2 its surface energy is 10% above that of the lowest face that was tried, (0001). In rev-vdW-DF2's tests of this slab with Cl, CO and an adatom, a finer k-mesh than the energies' moved an energy of adsorption by up to 0.02 eV (1.0%), a wider cell (where the site was the same) by 0.008 eV (0.4%), and more held layers by 0.09 eV (4.8%), where the percentages are of those energies' mean size.", "method": "Plane-wave PAW DFT. rev-vdW-DF2 made the structures and vibrations, from starts that learned potentials proposed, and r²SCAN+rVV10, optB88-vdW and RPBE are single points on those structures. optB88-vdW is close kin to rev-vdW-DF2, so their agreement shows little, and RPBE has no dispersion, so it binds large fragments too weakly. A star marks what is adsorbed. Each fragment is alone in its cell on a clean face, where a film that grows is crowded and rough. Energies are electronic, with no zero-point energy unless they say so. The slab is Ru56, with its lowest 28 atoms held, in a cell of 0.93 nm² by 22.5 Å, with a dipole correction. Its k-mesh is 2×2 shifted for structures and 3×3 for energies, which are extrapolated from a Gaussian smearing of 0.2 eV. Each energy had a search for lower electronic states. rev-vdW-DF2's also tested for a magnet, and the other methods have spin only where it found one. Free molecules and solids were relaxed in rev-vdW-DF2 too, in cells and meshes of their own, and each method has one cutoff for them and the slab. Atoms count as bonded within 1.22 times the sum of their covalent radii plus 0.1 Å, and hollows of different stacking aren't told apart. Wavenumbers are with the slab held still, so by the reduced mass the stretch of a bond to one of its atoms is too low, by up to about half where that atom is much the lighter.", "search": "The learned potential PET-MAD relaxed 112 starts, which were made by docking it at random sites. It then tried 64 changes to the lowest. Another learned potential relaxed 144 more starts. DFT relaxed 5 of the proposed structures.", "known_errors": ["Against 9 binding energies of H, O and small molecules on Ru, Rh and Ir, derived from measurements, the mean absolute error was 0.33 eV (29% of the mean size) in rev-vdW-DF2, 0.49 (43%) in r²SCAN+rVV10, 0.33 (29%) in optB88-vdW and 0.29 (25%) in RPBE. In rev-vdW-DF2, all of them were too strong. RPBE's error is mostly that of NH₃ and two alkanes, which it binds too weakly or not at all. In rev-vdW-DF2, 7 differences between them of over 0.2 eV (0.61 on average) were 25% off, and 100% had the right sign. So rev-vdW-DF2 missed our pass mark (0.2 eV and 25%, with differences under 50% off and 85% right in sign). Trends between faces are barely tested. No measured case had a halogen, a precursor or a large ligand, or was on Mo or a compound.", "A random 75 early fragments were searched again, about three times as hard and from another seed. In rev-vdW-DF2 that found a state over 0.1 eV lower (3% of a mean formation energy) in 6 of them, by at most 0.8 eV. The larger ones among them had had about 50 to 65 starts on PET-MAD, where later ones have 112."], "adsorption_energy_eV": {"reaction": "CH3NCO(g) → CH3NCO*", "rev-vdW-DF2": -2.19, "r²SCAN+rVV10": -2.43, "optB88-vdW": -2.14, "RPBE": -1.04, "range": "1.39 eV, 71% of their mean size (0.29 eV without RPBE)", "signs": "agree"}, "formation_energy_eV": {"reaction": "2 CH4(g) + NH3(g) + H2O(g) → CH3NCO* + 5 H2(g)", "rev-vdW-DF2": 1.5, "r²SCAN+rVV10": 1.78, "optB88-vdW": 1.44, "RPBE": 2.86, "range": "1.42 eV, 75% of their mean size (0.34 eV without RPBE)", "signs": "agree"}, "desorption": {"about": "Whole, by detailed balance with an ideal gas, assuming that every collision sticks with no barrier, on 15 sites a nm². It may react sooner. The adsorbate's atoms vibrate harmonically on a rigid slab, with imaginary modes and those under 50 cm⁻¹ raised to that, which understates the entropy of what is loosely bound.", "°C": [200, 300, 400], "rev-vdW-DF2_zero_point_change_on_adsorbing_eV": -0.0, "free_energy_of_adsorption_at_10_Pa_eV": {"rev-vdW-DF2": [-0.84, -0.56, -0.29], "r²SCAN+rVV10": [-1.08, -0.8, -0.52], "optB88-vdW": [-0.79, -0.51, -0.24], "RPBE": [0.3, 0.58, 0.86]}, "log10_rate_constant_per_s": {"rev-vdW-DF2": [-5.0, -1.0, 1.8], "r²SCAN+rVV10": [-7.4, -3.0, 0.1], "optB88-vdW": [-4.4, -0.5, 2.2], "RPBE": [7.3, 9.1, 10.4], "range": [14.7, 12.1, 10.3], "range_without_RPBE": [3.0, 2.5, 2.1]}}, "in_rev-vdW-DF2": {"bonded": "N to 2 Ru; C to 2 Ru", "bonds_to_the_slab_Å": {"N5–Ru(s)": [2.08, 2.11], "C6–Ru(s)": [2.16, 2.25]}, "own_bonds_Å": {"C1–H2": 1.1, "C1–H3": 1.1, "C1–H4": 1.1, "C1–N5": 1.47, "N5–C6": 1.42, "C6–O7": 1.24}, "bader_charge_e": -0.68, "bader_charges_e": {"C1": 0.31, "H2": 0.03, "H3": 0.04, "H4": 0.04, "N5": -1.0, "C6": 0.96, "O7": -1.05}, "work_function_eV": {"clean": 5.2, "with_it": 5.13}, "d_band_centre_of_the_bonded_atoms_when_clean_eV": -1.38, "largest_move_of_a_slab_atom_Å": 0.1, "wavenumbers_cm-1": "66 126 130 179 196 246 266 331 417 723 837 1063 1072 1129 1377 1415 1420 1507 2935 3001 3045", "poses_and_their_eV_above_it_on_the_structures_mesh": [["N to 2 Ru; C to 2 Ru; O to 1 Ru", 0.0], ["N to 2 Ru; C to 2 Ru", 0.0], ["N to 2 Ru; C to 2 Ru; O to 2 Ru", 0.03], ["N to 2 Ru; C to 1 Ru", 0.1], ["N to 2 Ru; C to 2 Ru; O to 1 Ru", 0.1]], "structure_Å": "C1 0.00 0.00 2.75; H2 0.08 1.08 2.61; H3 0.90 -0.38 3.26; H4 -0.88 -0.24 3.38; N5 -0.13 -0.64 1.44; C6 -0.23 -2.06 1.44; O7 -0.27 -2.74 2.48; Ru(s) 1.01 -0.15 -0.24; Ru(s) -1.66 -0.12 0.09; Ru(s) 1.03 -2.85 -0.24; Ru(s) -1.64 -2.91 0.05"}, "run_times": ["a search for a fragment's poses with the learned potential PET-MAD (63 atoms): 521 s on 16 vCPUs (AMD EPYC).", "relaxations with a learned potential, and not DFT (63 atoms): 21 s on one shared H100.", "rev-vdW-DF2 relaxation of a slab, 6 runs (56 to 63 atoms): 27 to 175 s each on 16 vCPUs (AMD EPYC, Intel Xeon).", "rev-vdW-DF2 single point on a slab, with a search for lower electronic states, 4 runs (56 to 63 atoms): 19 to 460 s each on 16 vCPUs (AMD EPYC, Intel Xeon).", "r²SCAN+rVV10 single point on a slab, with a search for lower electronic states, 2 runs (56 to 63 atoms): 134 to 144 s each on 16 vCPUs (AMD EPYC).", "optB88-vdW single point on a slab, with a search for lower electronic states, 2 runs (56 to 63 atoms): 39 to 45 s each on 16 vCPUs (AMD EPYC).", "RPBE single point on a slab, with a search for lower electronic states, 2 runs (56 to 63 atoms): 26 to 65 s each on 16 vCPUs (AMD EPYC, Intel Xeon).", "rev-vdW-DF2 force constants of an adsorbate by finite differences in the DFT code, 2 runs (63 atoms): 639 to 1,002 s each on 16 vCPUs (Intel Xeon)."]}